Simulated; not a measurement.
{"formula": "K3CeBi2Te6", "space_group": "C2/m", "property": "relaxed structure and formation energy", "method": {"name": "r²SCAN+rVV10", "program": "dft", "known_error": "On compounds with a large volume per atom in our tests, it missed measured formation enthalpies by 0.06 eV per atom and volumes by 1.7% on average. Its competing phases and elements may have used any of our builds. Put on one zero, their energies agreed within 0.13 meV per atom in nine of ten, but about one magnetic run in fifty ended in another state."}, "notes": ["A learned potential took the relaxation's first steps, and DFT finished it. No distortion of lower symmetry was looked for, except any that an order of spins or orbitals brings, so the crystal may be unstable against one.", "The values with spin–orbit coupling rest on a further run, with no atom moved and the spins started along c. All the others leave it out. In our tests on four compounds of Pb, formation energies lay 0.12 eV per atom below measured enthalpies on average without the coupling, and 0.03 below with it.", "The hull is built from a list of measured and predicted phases of these elements, in the same method. Most of those were relaxed by a learned potential and then loosely by DFT, which in a few left the potential's cell as it was.", "Without spin–orbit coupling, which lowers free atoms of Tl, Pb, Bi and Po, the cohesive energy is too high.", "A label such as K1 counts that element's sites, in the structure's order.", "The formation energy is relative to bcc K, fcc Ce, rhombohedral Bi and trigonal Te.", "Our list of phases has no other structure of this formula, so none was compared.", "r²SCAN leaves the 4f electron of trivalent Ce at the Fermi level, which can make an insulator a metal. A partly filled 4f shell has several states in r²SCAN, and a calculation can end in one that is up to 0.1 eV per atom above the lowest.", "Its two gaps alone don't show whether spin–orbit coupling has inverted the bands.", "With spin–orbit coupling a gap in r²SCAN+rVV10 is usually too narrow, unless the bands are inverted, so it needn't be nearer the real one than the gap without.", "r²SCAN+rVV10 can choose the wrong magnetic order, or give one to a crystal that really has none.", "The moment on Ce is the spin alone, without the orbital moment, which opposes the spin and is usually larger."], "caution": "Some of these results are doubtful; see the notes after them.", "structure": {"cell": {"a": 7.927, "b": 13.732, "c": 8.551, "beta": 108.02}, "sites": [["K", "2a", 0, 0, 0], ["K", "4g", 0, 0.334, 0], ["Ce", "2d", 0, 0.5, 0.5], ["Bi", "4h", 0, 0.1669, 0.5], ["Te", "4i", 0.2333, 0, 0.7162], ["Te", "8j", 0.2415, 0.3306, 0.7162]], "relaxed_in": "r²SCAN+rVV10", "before_relaxation": {"source": "a calculated one from the Alexandria database", "space_group": "C2/m", "cell": {"a": 8.02, "b": 13.891, "c": 8.686, "beta": 107.94}, "sites": [["K", "2a", 0, 0, 0], ["K", "4g", 0, 0.3323, 0], ["Ce", "2d", 0, 0.5, 0.5], ["Bi", "4h", 0, 0.1666, 0.5], ["Te", "4i", 0.2339, 0, 0.7125], ["Te", "8j", 0.2392, 0.3315, 0.7119]]}}, "values": {"formation_energy_eV_per_atom": -1.036, "energy_above_hull_meV_per_atom": 6, "cohesive_energy_eV_per_atom": 3.31, "band_gap_eV": 1.05, "gap_is_direct": true, "least_direct_gap_eV": 1.05, "density_g_per_cm3": 5.41, "volume_Å3_per_atom": 36.88, "magnetic_order": "ferromagnetic", "kind_of_order_is_decided_in_this_method": false, "net_moment_μB_per_formula_unit": 1.0, "formation_energy_with_spin_orbit_eV_per_atom": -0.989, "band_gap_with_spin_orbit_eV": 0.54, "dimensions_of_bonding": 3, "is_polar": false, "nearest_neighbours_Å": {"Bi–Te": 3.15, "Ce–Te": 3.21, "K–Te": 3.48}, "neighbours": {"K1": "6 Te (2 at 3.48 and 4 at 3.52 Å) [KTe₆ octahedron, angles 81 to 99°]", "K2": "6 Te (2 at 3.48, 2 at 3.52 and 2 at 3.53 Å) [KTe₆ octahedron, angles 81 to 99°]", "Ce": "6 Te at 3.21 Å [CeTe₆ octahedron]", "Bi": "6 Te (2 at 3.15 and 4 at 3.16 Å) [BiTe₆ octahedron]", "Te1": "2 Bi at 3.16 Å, 1 Ce at 3.21 Å and 3 K (1 at 3.48 and 2 at 3.52 Å)", "Te2": "2 Bi at 3.15 and 3.16 Å, 1 Ce at 3.21 Å and 3 K (1 at 3.48, 1 at 3.52 and 1 at 3.53 Å)"}, "lowest_mixture_of_other_formulas": [{"formula": "KBiTe2", "space_group": "R-3m", "share_of_atoms": 0.667, "formation_energy_eV_per_atom": -0.729, "structure_is_by_analogy": true}, {"formula": "KCeTe2", "space_group": "R-3m", "share_of_atoms": 0.333, "formation_energy_eV_per_atom": -1.666, "structure_is_by_analogy": true}], "energy_above_that_mixture_meV_per_atom": 6}, "notes_on_the_results": {"notes": ["Through its 6 Te, Ce shares edges with 6 Bi. Through its 6 Te, Bi shares edges with 3 Ce and 3 Bi. That count leaves out K.", "The magnetic order is undecided, since the lowest states are too close to rank with confidence.", "The band gap is direct, at Γ. Both edges of the gap belong to the majority spin. The valence bands are as high at the zone-boundary point k = (0, 1, 0), to within 0.01 eV. Here k is in the reciprocal axes of the conventional cell.", "Beside the open 4f shell of trivalent Ce, the gap in r²SCAN+rVV10 usually opens at the 4f levels, and one of this size was typically a third of HSE06's in our tests."]}, "run_times": {"relaxation_and_ground_state": ["The learned potential PET-MAD, first guess at the structure, which DFT may not use (12 atoms): 15 s on 4 vCPUs (AMD EPYC).", "r²SCAN+rVV10 single point, 3 runs (12 atoms, spin-polarised): from 3.3 min (24 k-points, light settings) to 6.8 min (3×3×3 k-mesh, light settings) on 4 vCPUs, summing to 15 min.", "r²SCAN+rVV10 single point, 5 runs (spin-polarised, light settings): from 29 s (12 atoms, 36 k-points) to 3.8 min (24 atoms, 12 k-points) on 16 vCPUs (Intel Xeon), summing to 8.8 min.", "r²SCAN+rVV10 single point (24 atoms, 48 k-points, spin-polarised): 7.8 min on 32 vCPUs (Intel Xeon).", "r²SCAN+rVV10 relaxation, 3 runs (12 atoms, spin-polarised): from 4.3 min (100 k-points, 3 steps) to 5.8 min (128 k-points, 2 steps) on 16 vCPUs (Intel Xeon), summing to 15 min.", "r²SCAN+rVV10 relaxation (24 atoms, 48 k-points, spin-polarised, 2 steps): 11 min on 32 vCPUs (Intel Xeon).", "r²SCAN+rVV10 single point (12 atoms, 3×3×3 k-mesh, light settings): 13 s on 4 vCPUs (Intel Xeon).", "r²SCAN+rVV10 single point, 2 runs (24 atoms, 18 k-points, spin-polarised, light settings): 24 to 33 s each on 16 vCPUs (Intel Xeon).", "r²SCAN+rVV10 relaxation (24 atoms, 64 k-points, spin-polarised, 2 steps): 2.7 min on 16 vCPUs (Intel Xeon).", "r²SCAN+rVV10 single point with band energies, 5 runs (12 atoms, spin-polarised): from 2.4 min (18 k-points, bands at 13 k-points) to 4.9 min (128 k-points, bands at 43 k-points) on 16 vCPUs (Intel Xeon), summing to 18 min.", "r²SCAN+rVV10+SOC single point with band energies, 2 runs (12 atoms, 18 k-points): 2.9 min (bands at 13 k-points) and 14 min (with a search for the band edges over many further k-points) on 16 vCPUs.", "Together these used 28 vCPU-hours."]}}